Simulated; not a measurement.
{"material": "amorphous SiO₂/largely crystalline HfO₂ with an oxide layer of 50% Mg and 50% Sc, at 10.9×10¹⁴ cations/cm²", "family": "thinner and thicker dipole layers between amorphous silica and largely crystalline hafnia", "design": {"dopant": "Sc", "codopant": "Mg", "share": 50, "cations": 12}, "added_cations_1e14_per_cm2": {"Mg": 5.44, "Sc": 5.44}, "method": "Learned potentials made this structure. NEP89 quenched the two films, and PET-MAD relaxed them, and then, with every mass set to 25 u, melted the middle of the stack at 5000 K, held it at 3200 K for 4.5 ps, cooled it to 1400 K in 9 ps and then to 100 K, and relaxed it. r²SCAN at 500 eV (PAW, Γ point, dipole correction) then relaxed it for up to 12 steps, towards 0.12 eV/Å. Atoms tagged 0 stayed where the potentials put them, and those tagged 2 moved as one body. The undoped stacks' and crystalline oxides' values were calculated beforehand in the DFT code, with the same PAW files. A threshold shift is the vacuum step of a blank, which is the same stack with a layer of HfO₂, less this stack's. The blank's layer has as many cations as this one. What HSE06 adds to the blank is taken from a blank with eight. No cell was tested for whether bonds still join the silica to the hafnia.", "check_against_measurements": "At this dose the method failed its check. With La, Al and Y, mean shifts from the blank were 0.37 V off, where predicting no shift gives 0.29, though the three came out in the measured order. From the stack with no layer, which wasn't the check's zero, they were 0.20 V off. The measured values were interpolated or scaled from other doses, and the other elements and quantities are unchecked at this one. Measured with Mg alone, in other stacks: −0.2 V (Ritzenthaler et al., ICICDT 2015) and −0.5 V (Sato et al., VLSI Symposium 2008), both at unknown doses. Measured with Sc alone, in other stacks: −0.05 V for a whole film of its oxide, with fixed charge taken out (Adachi et al., ECS Transactions 11(4), 157, 2007).", "limits": "There is no silicon channel, gate metal or fixed charge, and the layer was put at the interface by hand. The potentials have no explicit long-range electrostatics. PET-MAD's energies favour large dipoles more than r²SCAN's do, so it probably exaggerates differences between layers. The slab's free faces can set its gap. The melt's height is fixed by an assumed volume for each oxide, which the added thickness mostly repeats.", "note": "This is one small glass. Its step scatters from glass to glass by 0.6 to 1.2 V, depending on the layer, so only the mean of many is a prediction. A state's shares are as the DFT code divides it among the atoms, and another division would give other shares.", "zero_of_the_shifts": "The blank only adds HfO₂ to HfO₂, which should shift nothing, yet its vacuum step lies 0.41 ± 0.05 V from that of the stack with no layer, for an unknown cause. So the zero of these shifts is unsure by about that much, and those from the blank were mostly more negative than the measured ones.", "threshold_shift_of_all_cells_V": {"mean": -0.558, "standard_error": 0.078, "cells": 127, "mean_from_the_stack_with_no_layer": -0.146}, "r2SCAN": {"vacuum_step_hafnia_less_silica_eV": -0.855, "slab_gap_eV": 3.894, "highest_filled_state_shares": {"O": 0.95, "Si": 0.0, "Hf": 0.05, "Sc": 0.0, "Mg": 0.0}, "lowest_empty_state_shares": {"O": 0.42, "Si": 0.0, "Hf": 0.56, "Sc": 0.02, "Mg": 0.01}, "threshold_shift_V": -0.503, "largest_force_left_eV_per_angstrom": 0.102, "dopants": {"Mg": {"effective_coordination_number": 4.05, "oxygen_bond_angstrom": 2.004, "share_of_its_oxygens_on_Si": 0.44, "share_of_its_oxygens_on_Hf": 0.33}, "Sc": {"effective_coordination_number": 4.39, "oxygen_bond_angstrom": 2.031, "share_of_its_oxygens_on_Si": 0.22, "share_of_its_oxygens_on_Hf": 0.61}}, "Si_O_Si_bridges": 44, "oxygens_on_one_Si": 8, "O_O_bonds": 0}, "structure_from_the_learned_potentials": {"cell_angstrom": [10.5, 10.5, 29.0], "elements": "O Si O Si O O O Si Si Si Si O O O O O O O Si O O O O O O O O Si Si O O O Si Si Si Si O O O O O Si O Si Si O O Si O O O Si Si Si O O Si O O O O O O O O O O Si Si O O Si O O O O Hf O Hf O Hf O O O O O O O Hf O O O O Hf O Hf Hf Hf Hf Hf O O O O O O O O Hf Hf O O O O O O O O Hf Hf O O Hf O Hf O O Hf O Hf O Hf O O Hf O Hf O Hf Hf O Hf O O O O O Sc O Mg O O Mg O Sc Mg Sc O Sc O O O O O O Mg Mg Sc Mg Sc O", "tags": "111000110111011110001100110111010010110011110001111000000001000001000001122112111111121221121221221122221211112111222112122222222112112122121122111111111111111111111111111", "positions_angstrom": [[8.437, 4.491, 11.996], [3.964, 2.6, 11.892], [8.391, 0.543, 10.04], [8.991, 2.382, 6.28], [5.299, 9.043, 7.179], [9.316, 6.219, 5.194], [3.953, 1.506, 13.108], [0.056, 2.056, 12.733], [4.609, 7.704, 7.762], [1.514, 3.987, 11.175], [8.576, 0.407, 11.66], [2.87, 6.854, 11.139], [9.418, 9.768, 7.541], [1.221, 8.604, 12.095], [7.154, 5.414, 9.859], [2.805, 3.811, 12.178], [4.216, 5.225, 9.565], [3.86, 3.095, 8.067], [1.38, 1.75, 6.639], [6.755, 5.609, 5.186], [5.376, 3.275, 11.798], [4.678, 7.709, 9.388], [10.026, 8.776, 5.193], [5.055, 3.831, 5.927], [0.527, 5.134, 11.825], [8.981, 1.783, 12.45], [8.08, 2.36, 7.634], [4.353, 6.552, 10.506], [9.842, 4.786, 12.879], [9.668, 5.769, 14.137], [10.437, 7.407, 7.391], [1.795, 10.342, 10.191], [5.292, 5.45, 5.86], [2.692, 6.386, 6.211], [2.692, 0.929, 9.378], [8.342, 5.941, 8.82], [5.288, 6.429, 11.82], [9.446, 4.949, 9.589], [0.071, 2.704, 6.552], [8.96, 0.892, 5.575], [1.893, 4.197, 9.629], [2.455, 7.65, 12.488], [3.145, 0.339, 15.385], [0.644, 9.441, 10.849], [9.948, 10.167, 6.043], [8.339, 5.241, 7.379], [8.464, 3.611, 5.361], [7.636, 1.491, 8.965], [10.039, 10.227, 11.657], [6.704, 10.339, 16.147], [7.542, 2.816, 9.981], [4.161, 2.634, 6.545], [5.199, 0.071, 7.694], [8.218, 5.172, 5.76], [0.951, 0.298, 6.04], [2.693, 2.35, 5.873], [10.4, 7.28, 5.761], [2.547, 5.174, 7.304], [3.906, 0.121, 8.672], [10.44, 8.52, 9.736], [8.208, 7.57, 8.66], [5.4, 6.366, 7.227], [3.919, 6.022, 5.176], [6.625, 0.3, 8.401], [1.715, 1.569, 8.202], [3.351, 1.883, 10.522], [4.995, 1.237, 6.568], [9.597, 8.398, 8.391], [3.162, 4.442, 8.632], [3.12, 7.67, 7.105], [1.366, 6.71, 5.359], [8.19, 4.222, 10.377], [8.104, 6.035, 19.566], [1.756, 9.716, 23.819], [1.757, 6.218, 23.824], [0.17, 4.481, 18.118], [6.487, 6.504, 18.448], [1.754, 2.716, 23.82], [7.962, 1.625, 16.667], [10.273, 7.752, 17.969], [3.75, 0.879, 19.672], [1.029, 9.395, 15.914], [3.893, 3.615, 15.338], [2.501, 7.987, 17.999], [1.019, 1.04, 13.494], [4.161, 4.468, 21.81], [0.136, 6.303, 20.12], [9.41, 4.474, 21.809], [2.906, 7.967, 23.395], [5.134, 2.626, 20.201], [2.869, 9.636, 20.114], [9.414, 7.966, 21.81], [3.593, 8.645, 13.077], [2.903, 0.967, 23.392], [6.681, 0.969, 22.006], [1.275, 6.408, 18.232], [0.32, 9.716, 22.29], [5.571, 6.218, 22.294], [6.158, 9.786, 18.096], [9.254, 7.901, 19.676], [9.407, 0.973, 21.807], [1.436, 4.468, 22.005], [9.447, 9.72, 23.758], [9.445, 2.721, 23.76], [2.832, 5.984, 19.508], [9.448, 6.218, 23.766], [6.729, 5.05, 14.204], [9.168, 0.483, 15.538], [1.086, 2.443, 18.239], [9.342, 4.45, 19.731], [6.685, 4.47, 22.004], [9.144, 8.202, 15.242], [0.109, 2.651, 20.136], [8.648, 3.47, 16.389], [4.157, 0.968, 21.81], [7.008, 6.218, 23.823], [4.198, 9.719, 23.768], [4.441, 6.15, 15.112], [5.718, 4.562, 15.859], [8.152, 0.969, 23.392], [1.978, 0.698, 18.311], [4.198, 6.216, 23.763], [8.157, 7.967, 23.394], [1.44, 7.968, 22.004], [2.903, 4.466, 23.394], [7.004, 2.72, 23.821], [6.688, 7.967, 22.006], [5.567, 2.719, 22.294], [7.006, 9.717, 23.82], [8.98, 1.2, 19.756], [7.652, 8.362, 18.507], [5.568, 9.717, 22.295], [2.837, 2.994, 19.12], [9.855, 9.775, 20.053], [0.318, 2.718, 22.291], [5.268, 4.812, 17.951], [8.155, 4.469, 23.393], [1.432, 0.967, 22.003], [4.234, 4.352, 19.652], [0.32, 6.219, 22.294], [7.128, 5.992, 16.633], [3.781, 7.94, 19.681], [4.163, 7.974, 21.813], [4.194, 2.718, 23.762], [4.457, 0.344, 17.858], [6.706, 7.995, 14.25], [10.386, 3.44, 13.689], [4.485, 1.735, 15.122], [5.114, 7.974, 18.099], [9.775, 9.29, 16.772], [5.421, 9.806, 20.095], [1.294, 5.874, 16.179], [0.686, 0.837, 15.4], [1.922, 6.733, 13.709], [7.773, 9.62, 14.517], [2.763, 10.464, 13.472], [2.801, 5.262, 14.866], [0.647, 2.604, 11.31], [2.652, 9.805, 17.064], [7.539, 10.149, 12.578], [6.211, 2.534, 15.906], [5.331, 6.246, 20.175], [8.072, 3.018, 19.697], [9.825, 1.327, 17.949], [1.027, 2.665, 16.222], [0.542, 7.533, 14.998], [5.051, 7.4, 13.619], [10.322, 4.2, 15.927], [6.268, 4.814, 12.365], [7.884, 6.613, 14.914], [7.427, 0.788, 18.51]]}, "structure_after_r2SCAN": {"cell_angstrom": [10.5, 10.5, 29.0], "elements": "O Si O Si O O O Si Si Si Si O O O O O O O Si O O O O O O O O Si Si O O O Si Si Si Si O O O O O Si O Si Si O O Si O O O Si Si Si O O Si O O O O O O O O O O Si Si O O Si O O O O Hf O Hf O Hf O O O O O O O Hf O O O O Hf O Hf Hf Hf Hf Hf O O O O O O O O Hf Hf O O O O O O O O Hf Hf O O Hf O Hf O O Hf O Hf O Hf O O Hf O Hf O Hf Hf O Hf O O O O O Sc O Mg O O Mg O Sc Mg Sc O Sc O O O O O O Mg Mg Sc Mg Sc O", "tags": "111000110111011110001100110111010010110011110001111000000001000001000001122112111111121221121221221122221211112111222112122222222112112122121122111111111111111111111111111", "positions_angstrom": [[8.388, 4.426, 11.925], [3.894, 2.525, 11.922], [8.501, 0.548, 9.93], [8.991, 2.382, 6.28], [5.299, 9.043, 7.179], [9.316, 6.219, 5.194], [3.918, 1.429, 13.118], [-0.001, 2.011, 12.6], [4.609, 7.704, 7.762], [1.471, 3.952, 11.141], [8.496, 0.342, 11.558], [2.811, 6.826, 11.055], [9.418, 9.768, 7.541], [1.258, 8.65, 12.088], [7.135, 5.385, 9.816], [2.701, 3.736, 12.224], [4.231, 5.236, 9.515], [3.86, 3.095, 8.067], [1.38, 1.75, 6.639], [6.755, 5.609, 5.186], [5.265, 3.241, 11.71], [4.665, 7.731, 9.381], [10.026, 8.776, 5.193], [5.055, 3.831, 5.927], [0.473, 5.111, 11.742], [8.935, 1.708, 12.336], [8.08, 2.36, 7.634], [4.312, 6.554, 10.463], [9.784, 4.741, 12.776], [9.576, 5.704, 14.03], [10.437, 7.407, 7.391], [1.695, 10.348, 10.163], [5.292, 5.45, 5.86], [2.692, 6.386, 6.211], [2.659, 0.9, 9.377], [8.342, 5.941, 8.82], [5.243, 6.389, 11.756], [9.43, 4.915, 9.556], [0.071, 2.704, 6.552], [8.96, 0.892, 5.575], [1.905, 4.194, 9.622], [2.416, 7.586, 12.434], [2.846, 0.194, 15.223], [0.584, 9.409, 10.845], [9.948, 10.167, 6.043], [8.339, 5.241, 7.379], [8.464, 3.611, 5.361], [7.64, 1.48, 8.939], [9.865, 10.001, 11.667], [6.503, 10.26, 15.881], [7.478, 2.778, 9.961], [4.161, 2.634, 6.545], [5.199, 0.071, 7.694], [8.218, 5.172, 5.76], [0.951, 0.298, 6.04], [2.693, 2.35, 5.873], [10.4, 7.28, 5.761], [2.547, 5.174, 7.304], [3.906, 0.121, 8.672], [10.469, 8.444, 9.717], [8.208, 7.57, 8.66], [5.4, 6.366, 7.227], [3.919, 6.022, 5.176], [6.625, 0.3, 8.401], [1.715, 1.569, 8.202], [3.265, 1.84, 10.543], [4.995, 1.237, 6.568], [9.597, 8.398, 8.391], [3.162, 4.442, 8.632], [3.12, 7.67, 7.105], [1.366, 6.71, 5.359], [8.162, 4.178, 10.315], [7.826, 5.944, 19.361], [1.462, 9.616, 23.557], [1.463, 6.118, 23.561], [-0.092, 4.347, 17.885], [6.237, 6.44, 18.223], [1.46, 2.616, 23.557], [7.825, 1.502, 16.423], [10.003, 7.582, 17.701], [3.558, 0.814, 19.384], [0.85, 9.223, 15.755], [3.739, 3.44, 15.27], [2.232, 7.802, 17.772], [0.969, 0.969, 13.29], [3.867, 4.368, 21.548], [-0.134, 6.189, 19.873], [9.117, 4.374, 21.546], [2.613, 7.867, 23.133], [4.901, 2.525, 19.944], [2.688, 9.527, 19.73], [9.12, 7.866, 21.548], [3.578, 8.54, 13.025], [2.61, 0.867, 23.13], [6.388, 0.869, 21.744], [1.006, 6.24, 18.005], [0.027, 9.616, 22.028], [5.278, 6.118, 22.032], [5.919, 9.71, 17.83], [9.003, 7.786, 19.411], [9.114, 0.873, 21.545], [1.142, 4.368, 21.743], [9.153, 9.62, 23.496], [9.151, 2.621, 23.497], [2.557, 5.814, 19.274], [9.155, 6.118, 23.503], [6.633, 4.955, 14.068], [9.033, 0.368, 15.284], [0.862, 2.331, 18.017], [9.051, 4.339, 19.471], [6.392, 4.37, 21.742], [8.998, 8.123, 15.013], [-0.161, 2.554, 19.895], [8.478, 3.344, 16.108], [3.863, 0.868, 21.547], [6.714, 6.118, 23.56], [3.904, 9.619, 23.505], [4.282, 5.946, 14.927], [5.587, 4.418, 15.691], [7.859, 0.869, 23.129], [1.779, 0.609, 18.056], [3.904, 6.116, 23.501], [7.863, 7.867, 23.131], [1.147, 7.868, 21.741], [2.61, 4.366, 23.131], [6.711, 2.62, 23.558], [6.394, 7.867, 21.743], [5.274, 2.619, 22.031], [6.713, 9.617, 23.558], [8.756, 1.079, 19.498], [7.39, 8.268, 18.277], [5.275, 9.617, 22.032], [2.61, 2.877, 18.9], [9.643, 9.656, 19.797], [0.024, 2.618, 22.028], [5.049, 4.733, 17.735], [7.861, 4.369, 23.131], [1.138, 0.867, 21.741], [3.989, 4.246, 19.402], [0.026, 6.119, 22.032], [6.969, 5.873, 16.48], [3.508, 7.773, 19.412], [3.869, 7.874, 21.55], [3.901, 2.618, 23.5], [4.289, 0.394, 17.504], [6.579, 7.897, 14.117], [10.34, 3.386, 13.554], [4.304, 1.533, 15.25], [4.838, 7.911, 17.831], [9.596, 9.192, 16.545], [5.206, 9.794, 19.808], [1.148, 5.688, 15.987], [0.646, 0.676, 15.196], [1.832, 6.634, 13.588], [7.622, 9.539, 14.289], [2.717, 10.368, 13.297], [2.654, 5.028, 14.665], [0.561, 2.593, 11.18], [2.445, 9.632, 16.908], [7.332, 10.158, 12.367], [6.061, 2.42, 15.796], [5.047, 6.175, 19.922], [7.822, 2.892, 19.352], [9.636, 1.194, 17.708], [0.872, 2.539, 16.016], [0.401, 7.398, 14.845], [4.941, 7.244, 13.567], [10.168, 4.074, 15.723], [6.191, 4.757, 12.241], [7.753, 6.526, 14.786], [7.252, 0.623, 18.249]]}, "run_times": ["melt and quench of 2 cells with the learned potential PET-MAD, 64 runs (171 atoms): 2,186 to 6,576 s each on 4 vCPUs (AMD EPYC, Intel Xeon).", "r²SCAN relaxation, 127 runs (171 atoms): 106 to 808 s each on 16 vCPUs (AMD EPYC, Intel Xeon).", "HSE06 single point, 4 runs (171 atoms): 643 to 748 s each on 16 vCPUs (AMD EPYC)."]}